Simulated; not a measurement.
{"fragment": "H", "formula": "H", "covered_by": "H*, 12 in the cell, or 10.3 a nm²", "face": "Al₃Sc(111)", "about": "Part of a network of reactions for the thermal atomic layer deposition of Al3Sc on itself. The slab was cut from the crystal at rev-vdW-DF2's lattice (a = 4.094 Å), and is 7.3 Å thick, with its lowest 50% of atoms held and Al and Sc outermost. In rev-vdW-DF2 it had the lowest surface energy of 9 endings of 5 low-index faces that aren't polar, each in its smallest cell, at chemical potentials midway between those of the film's equilibria with its two neighbouring solids. In rev-vdW-DF2's tests of this slab with Cl, CO and an adatom, a finer k-mesh than the energies' moved an energy of adsorption by up to 0.03 eV (2.3%), a wider cell (where the site was the same) by 0.04 eV (2.8%), and more held layers by 0.11 eV (7.6%), where the percentages are of those energies' mean size.", "method": "Plane-wave PAW DFT in our DFT code. rev-vdW-DF2 made the structures and vibrations, from starts that learned potentials proposed, and r²SCAN+rVV10, optB88-vdW and RPBE are single points on those structures. optB88-vdW is close kin to rev-vdW-DF2, so their agreement shows little. RPBE has no dispersion, so it binds large fragments too weakly, to the slab and to each other. A star marks what is adsorbed. Energies are electronic, with no zero-point energy unless they say so. PET-MAD ran with D3 dispersion. The slab is Al48Sc16, with its lowest 32 atoms held, in a cell of 1.16 nm² by 22.5 Å, with a dipole correction. Its k-mesh is 2×2 shifted for structures and 3×3 shifted for energies, which are extrapolated from a Gaussian smearing of 0.2 eV. Each energy had a search for lower electronic states. rev-vdW-DF2's also tested for a magnet, and the other methods have spin only where it found one. In a bond or a structure the slab's atoms are marked (s) and the layer's (l), and z is from the slab's highest atom under the layer alone. Atoms count as bonded within 1.22 times the sum of their covalent radii plus 0.1 Å, and hollows of different stacking aren't told apart. Wavenumbers are with the slab held still, so by the reduced mass the stretch of a bond to one of its atoms is too low, by up to about half where that atom is much the lighter. The layer is held still too, so the stretch of a heavy atom's bond to one of its light atoms can be several times too low. The layer's copies are spectators, and whatever the equation names is added to them. Every structure has that same count, which stay whole on the slab but are arranged anew, and its energy is taken against the layer alone, as its own search arranged it, which needn't be the lowest way. What is added can squeeze the spectators into the rest of a small cell, which can cost more than on a wide face at this coverage. Only a metal atom that is added, bare or in a complex, may bond to spectators, and not if one of its ligands is their like. Any other bond to one counts as another species, and so as another step. Whether such a layer would form, or last at a process's temperature, isn't tested here.", "the_layer_alone_in_rev-vdW-DF2": {"copies_by_their_bonds": {"H to 2 Al and 1 Sc": 12}}, "known_errors": ["Against 9 binding energies of H, O and small molecules on Ru, Rh and Ir, derived from measurements, the mean absolute error was 0.33 eV (29% of the mean size) in rev-vdW-DF2, 0.49 (43%) in r²SCAN+rVV10, 0.33 (29%) in optB88-vdW and 0.29 (25%) in RPBE. In rev-vdW-DF2, all of them were too strong. RPBE's error is mostly that of NH₃ and two alkanes, which it binds too weakly or not at all. In rev-vdW-DF2, 7 differences between them of over 0.2 eV (0.61 on average) were 25% off, and 100% had the right sign. So rev-vdW-DF2 missed our pass mark (0.2 eV and 25%, with differences under 50% off and 85% right in sign). Trends between faces are barely tested. No measured case had a halogen, a precursor or a large ligand, or was on Mo or a compound.", "That check is of clean faces. Among spectators only two values were checked, water's binding among O on Ru and CO's barrier to burning among O on Rh (with 0.44 of a layer, against the measured 0.5), and the mean absolute error was 0.18 eV (20% of the mean size) in rev-vdW-DF2, 0.33 (37%) in r²SCAN+rVV10, 0.18 (21%) in optB88-vdW and 0.27 (30%) in RPBE. These are too few for a pass.", "A lower arrangement may exist. A fragment that is no step's reactant has seldom had such a start.", "Of 161 random states and tops on covered faces, a search twice as long from another seed found one lower by over 0.1 eV for 29 (18%), by 1.12 eV at most, and only a higher one for 25. It found one for 1 of the 2 that had none.", "In 14 random cases with no spin in the narrower cells, VASP's r²SCAN+rVV10 gave the saddles' heights over their two ends within 0.008 eV of this program's on average (1.0% of their mean size), and 0.04 eV at worst."], "search": "The learned potential PET-MAD relaxed 64 starts, and then 32 changes to the lowest. Another learned potential relaxed the lowest again. DFT relaxed 5 of the proposed structures.", "reaction": "0.5 H2(g) → H*", "its_energy_eV": {"covered": {"rev-vdW-DF2": -0.1, "r²SCAN+rVV10": -0.1, "optB88-vdW": -0.16, "RPBE": 0.07, "range": "0.23 eV, 214% of their mean size (0.06 eV without RPBE)", "signs": "differ, but only by RPBE's"}, "clean": {"rev-vdW-DF2": -0.43, "r²SCAN+rVV10": -0.51, "optB88-vdW": -0.43, "RPBE": -0.3}}, "rise_from_the_clean_face_eV": {"rev-vdW-DF2": 0.33, "r²SCAN+rVV10": 0.41, "optB88-vdW": 0.28, "RPBE": 0.37, "range": "0.13 eV, 37% of their mean size (0.13 eV without RPBE)", "signs": "agree"}, "in_rev-vdW-DF2": {"bonded": "H to 2 Al and 1 Sc", "bonded_on_the_clean_face": "H to 2 Al and 1 Sc", "bonds_to_the_slab_Å": {"H1–Al(s)": [1.89, 1.96], "H1–Sc(s)": [2.06]}, "bader_charge_e": -0.83, "work_function_eV": {"the_layer_alone": 4.08, "with_it": 4.17}, "wavenumbers_cm-1": "573 869 1032", "to_the_nearest_spectators_Å": ["H1–H(l) 2.62", "H1–H(l) 2.69", "H1–H(l) 3.05"], "structure_Å": "H1 0.00 0.00 1.01; Sc(s) -1.52 -0.97 0.01; Al(s) 1.36 -1.01 0.02; Al(s) -0.14 1.59 0.01; H(l) 1.27 2.29 1.03; H(l) 2.54 -0.87 1.25; H(l) -3.05 -0.05 1.03"}, "run_times": ["a search for a fragment's layers with the learned potential PET-MAD (91 atoms): 872 s on 16 vCPUs (AMD EPYC).", "anneals by molecular dynamics, and relaxations with a learned potential, and not DFT (76 atoms): 127 s on one shared H100.", "relaxations with a learned potential, and not DFT, 2 runs (76 to 77 atoms): 1 to 2 s each on one shared H100.", "rev-vdW-DF2 relaxation of a slab in our DFT code, 9 runs (76 to 77 atoms): 28 to 106 s each on 16 vCPUs (AMD EPYC, Intel Xeon).", "rev-vdW-DF2 single point on a slab in our DFT code, with a search for lower electronic states, 4 runs (76 to 77 atoms): 15 to 254 s each on 16 vCPUs (AMD EPYC).", "a search for a fragment's poses with the learned potential PET-MAD (65 atoms): 67 s on 16 vCPUs (AMD EPYC).", "a search for a fragment's poses among spectators with the learned potential PET-MAD (77 atoms): 280 s on 16 vCPUs (Intel Xeon).", "r²SCAN+rVV10 single point on a slab in our DFT code, with a search for lower electronic states, 2 runs (76 to 77 atoms): 84 to 202 s each on 16 vCPUs (AMD EPYC, Intel Xeon).", "optB88-vdW single point on a slab in our DFT code, with a search for lower electronic states, 2 runs (76 to 77 atoms): 31 to 40 s each on 16 vCPUs (AMD EPYC, Intel Xeon).", "RPBE single point on a slab in our DFT code, with a search for lower electronic states, 2 runs (76 to 77 atoms): 21 to 24 s each on 16 vCPUs (AMD EPYC).", "rev-vdW-DF2 force constants of an adsorbate by finite differences in our DFT code (77 atoms): 79 s on 16 vCPUs (Intel Xeon)."]}